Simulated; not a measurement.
{"material": "amorphous Si₇₆Y₂₄ oxide", "family": "silicate glasses and oxynitrides", "design": {"base": "Si", "second": "Y", "second_percent": 24, "third": null, "third_percent": 0, "fourth": null, "fourth_percent": 0, "nitrogen": 0}, "nominal_atomic_percent": {"O": 65.28, "Si": 26.39, "Y": 8.33}, "method": "One cell of this glass, which learned potentials quenched from the melt and DFT then relaxed. One cell's values scatter about the glass's. Springs kept the hot anions from pairing. So fast a quench leaves more disorder than a real glass has, and the composition may really crystallise or unmix. VASP then calculated the cells in r²SCAN+rVV10 at one k-point, without spin. A cell counts as relaxed if no force is over 0.15 eV/Å. A learned potential proposes how the ions follow a strain or a field, and directions in which it slides are pinned. That can leave one cell's modulus a fifth too high. The moduli are Voigt's averages, an upper bound. Neighbours are counted within 1.32 times the cation's usual distance to its three nearest anions, and their means are over the cations. The mean bond length averages each kind of bond's median. The formation energy is from the elements' crystals and molecules, whose runs had their own cutoff and k-meshes, with no correction. The electrons' responses are plain r²SCAN's. The spectrum is of independent electrons on a finer mesh, with the empty bands raised by HSE06's shift. Tauc's line is fitted where α is 30,000 to 200,000 per cm, and no gap is given where it ends well below the cells' lowest transitions. The index is at 633 nm, from ε∞ in a finite field, with that spectrum's dispersion.", "check_against_measurements": {"summary": "Against measurements on dense films and bulk glasses of oxides and oxynitrides, this method's mean error, and its root-mean-square error in a change, were: density 1% low and 5% (45 cases); Young's modulus 18% low and 21% (29 cases); index 1% high and 3% (34 cases); dielectric constant κ 3% low and 37% (76 cases); Tauc gap 13% low and 23% (31 cases, and 1 with no value). Over amorphous materials of all sorts, they were 1% high and 2% for 50 bond lengths, and 1% high and 13% for 53 coordination numbers. No formation energy or thermal conductivity was compared.", "properties": {"density": {"bar": "met", "least_change_taken_as_resolved": "12%"}, "Young's modulus": {"bar": "missed, with an error in a change of 21% (23% among films), against a bar of 11% and 64% for predicting no change", "least_change_taken_as_resolved": "26%"}, "refractive index": {"bar": "missed, with an error in a change of 4.1% among films, against a bar of 3.5% and 19% for predicting no change", "least_change_taken_as_resolved": "7%"}, "dielectric constant κ": {"bar": "missed, with an error in a change of 37% (45% among films), against a bar of 15% and 90% for predicting no change", "least_change_taken_as_resolved": "57%"}, "Tauc gap": {"bar": "missed, with an error in a change of 23%, against a bar of 9% and 39% for predicting no change", "least_change_taken_as_resolved": "26%"}, "mean bond length": {"bar": "missed, with an error in a change of 2.7% among films, against a bar of 2% and 22% for predicting no change", "least_change_taken_as_resolved": "4%"}, "mean coordination number": {"bar": "missed, with an error in a change of 13% (15% among films), against a bar of 10% and 69% for predicting no change", "least_change_taken_as_resolved": "17%"}}}, "atoms_in_the_cell": {"O": 64, "Si": 26, "Y": 8}, "density_g_per_cm3": 2.864, "youngs_modulus_gpa": 62.945, "mean_coordination": 4.471, "mean_bond_length_angstrom": 1.839, "formation_energy_ev_per_atom": -3.15, "static_dielectric_constant": 6.326, "refractive_index": 1.576, "tauc_gap_ev": 6.545, "bulk_modulus_gpa": 42.756, "shear_modulus_gpa": 25.085, "electronic_dielectric_constant": 2.447, "hse06_gap_between_levels_at_gamma_ev": 5.774, "failures": [], "structure_from_the_learned_potential": {"cubic_cell_side_angstrom": 11.336, "positions_angstrom": {"O": [[8.656, 9.361, 7.796], [6.967, 8.191, 9.3], [7.829, 4.233, 8.069], [0.544, 6.944, 3.805], [2.047, 9.988, 9.65], [5.998, 1.837, 0.699], [7.126, 3.503, 5.577], [1.623, 6.566, 6.167], [6.756, 10.828, 2.932], [10.754, 9.876, 6.316], [11.158, 2.337, 2.967], [4.315, 4.788, 4.667], [2.516, 0.574, 2.515], [8.211, 5.736, 1.848], [9.224, 0.056, 2.035], [8.089, 7.203, 5.564], [6.301, 9.115, 4.771], [0.116, 0.472, 4.616], [0.471, 4.147, 1.258], [11.207, 9.531, 3.599], [9.163, 3.31, 1.397], [6.086, 6.627, 3.994], [1.894, 6.299, 0.836], [0.457, 5.38, 10.007], [2.024, 8.719, 2.348], [9.931, 6.101, 8.342], [3.818, 8.078, 0.522], [8.015, 8.079, 3.008], [0.011, 10.432, 0.026], [3.904, 11.065, 8.148], [6.705, 3.754, 10.427], [5.178, 6.494, 10.253], [4.694, 9.107, 2.672], [2.001, 8.835, 4.936], [9.407, 7.734, 0.661], [2.887, 1.923, 4.824], [6.819, 7.634, 0.656], [6.645, 3.705, 2.364], [9.55, 2.543, 5.833], [8.993, 10.618, 4.523], [4.059, 7.31, 5.548], [8.439, 9.939, 10.247], [4.437, 11.084, 4.301], [2.637, 6.812, 9.749], [5.487, 1.47, 6.916], [9.455, 4.063, 9.984], [6.481, 10.768, 8.421], [4.864, 1.956, 3.175], [7.814, 6.061, 10.15], [9.98, 0.347, 8.228], [2.722, 8.754, 7.39], [10.977, 3.592, 8.023], [0.484, 7.924, 10.611], [8.816, 4.089, 3.824], [1.529, 4.55, 4.271], [4.105, 3.705, 1.399], [10.952, 9.37, 8.901], [4.328, 8.804, 9.436], [10.794, 5.117, 5.566], [5.35, 1.52, 9.534], [7.948, 1.557, 10.05], [11.001, 1.666, 0.542], [3.645, 6.715, 2.96], [7.936, 1.561, 3.878]], "Si": [[4.549, 6.314, 4.341], [7.52, 9.692, 8.948], [8.179, 4.219, 2.315], [8.23, 0.063, 3.299], [1.095, 8.452, 3.655], [6.621, 7.123, 10.487], [8.339, 2.827, 4.779], [1.359, 6.511, 10.719], [3.543, 8.14, 2.098], [10.582, 10.491, 4.829], [5.302, 0.575, 8.201], [0.77, 5.798, 4.979], [3.255, 9.677, 8.602], [8.175, 7.331, 1.58], [10.654, 4.796, 9.03], [10.084, 10.17, 7.75], [3.535, 0.985, 3.662], [6.486, 2.126, 10.511], [5.356, 2.842, 1.837], [7.899, 4.51, 9.653], [2.622, 7.85, 6.067], [5.533, 10.054, 3.684], [7.177, 7.777, 4.391], [3.938, 7.528, 10.354], [10.786, 2.98, 1.488], [0.629, 9.524, 10.215]], "Y": [[9.378, 0.314, 11.219], [5.023, 2.88, 5.349], [0.447, 2.678, 4.974], [9.197, 2.327, 8.066], [8.815, 5.402, 6.341], [0.429, 0.256, 2.194], [9.559, 7.754, 9.901], [2.337, 4.711, 2.152]]}}, "structure_relaxed_by_dft": {"cubic_cell_side_angstrom": 11.265, "positions_angstrom": {"O": [[8.612, 9.26, 7.754], [6.944, 8.114, 9.28], [7.757, 4.191, 8.061], [0.548, 6.864, 3.716], [2.074, 9.922, 9.6], [5.969, 1.777, 0.734], [7.088, 3.533, 5.561], [1.573, 6.555, 6.115], [6.688, 10.758, 2.909], [10.7, 9.72, 6.25], [11.089, 2.316, 2.958], [4.27, 4.753, 4.537], [2.5, 0.579, 2.518], [8.186, 5.729, 1.855], [9.168, 0.067, 2.038], [8.02, 7.205, 5.597], [6.227, 9.073, 4.775], [0.133, 0.427, 4.596], [0.434, 4.186, 1.28], [11.08, 9.441, 3.529], [9.08, 3.274, 1.382], [6.068, 6.601, 3.952], [2.006, 6.227, 0.782], [0.49, 5.308, 9.932], [1.967, 8.679, 2.239], [9.863, 6.043, 8.314], [3.796, 8.118, 0.441], [8.003, 8.075, 3.04], [0.027, 10.37, 0.037], [3.873, 11.029, 8.045], [6.653, 3.718, 10.423], [5.15, 6.43, 10.221], [4.626, 9.087, 2.642], [1.988, 8.785, 4.818], [9.382, 7.74, 0.69], [2.852, 1.922, 4.847], [6.779, 7.612, 0.708], [6.582, 3.711, 2.35], [9.482, 2.486, 5.788], [8.91, 10.569, 4.529], [4.022, 7.255, 5.492], [8.411, 9.884, 10.191], [4.388, 11.019, 4.334], [2.632, 6.78, 9.603], [5.537, 1.483, 6.879], [9.417, 4.004, 9.947], [6.439, 10.684, 8.374], [4.829, 1.948, 3.195], [7.79, 6.001, 10.169], [9.935, 0.32, 8.119], [2.661, 8.749, 7.288], [10.905, 3.526, 7.951], [0.513, 7.857, 10.57], [8.771, 4.076, 3.8], [1.496, 4.495, 4.282], [4.051, 3.64, 1.378], [10.916, 9.29, 8.848], [4.343, 8.733, 9.271], [10.665, 5.13, 5.543], [5.285, 1.5, 9.496], [7.884, 1.53, 9.969], [10.957, 1.678, 0.53], [3.624, 6.704, 2.89], [7.833, 1.571, 3.852]], "Si": [[4.523, 6.292, 4.262], [7.482, 9.615, 8.904], [8.121, 4.21, 2.301], [8.154, 0.073, 3.288], [1.061, 8.386, 3.556], [6.59, 7.065, 10.478], [8.28, 2.825, 4.748], [1.396, 6.446, 10.622], [3.502, 8.121, 2.017], [10.503, 10.386, 4.787], [5.284, 0.576, 8.147], [0.727, 5.762, 4.944], [3.242, 9.632, 8.501], [8.154, 7.326, 1.611], [10.6, 4.727, 8.971], [10.042, 10.058, 7.685], [3.498, 0.983, 3.683], [6.431, 2.091, 10.47], [5.315, 2.808, 1.845], [7.859, 4.457, 9.648], [2.584, 7.824, 5.982], [5.468, 10.001, 3.678], [7.136, 7.76, 4.399], [3.929, 7.493, 10.228], [10.713, 2.98, 1.49], [0.656, 9.455, 10.165]], "Y": [[9.324, 0.334, 11.161], [4.991, 2.893, 5.341], [0.464, 2.618, 4.983], [9.109, 2.27, 7.987], [8.708, 5.384, 6.335], [0.43, 0.238, 2.162], [9.519, 7.69, 9.859], [2.333, 4.67, 2.17]]}}, "run_times": ["melt and quench on the learned potential PET-MAD-S 1.6 (with VASP's single points, to correct its pressure), 6 runs (98 atoms): 5,179 to 6,313 s each on 4 vCPUs (AMD EPYC).", "r²SCAN+rVV10 relaxation in VASP, 6 runs (98 atoms): 422 to 1,235 s each on 16 vCPUs (AMD EPYC, Intel Xeon).", "r²SCAN response to a field in VASP, 4 runs (98 atoms): 1,489 to 3,008 s each on 16 vCPUs (AMD EPYC).", "r²SCAN+rVV10 force constants in VASP, 4 runs (98 atoms): 457 to 788 s each on 16 vCPUs (AMD EPYC, Intel Xeon).", "r²SCAN+rVV10 elastic constants in VASP, 6 runs (98 atoms): 714 to 1,422 s each on 16 vCPUs (AMD EPYC, Intel Xeon).", "HSE06 levels in VASP, 4 runs (98 atoms): 164 to 326 s each on 16 vCPUs (AMD EPYC).", "r²SCAN optical spectrum in VASP, 4 runs (98 atoms): 398 to 741 s each on 16 vCPUs (AMD EPYC, Intel Xeon).", "r²SCAN response to a field in VASP (again, by damped steps, as the Born charges had missed their sum rule) (98 atoms): 3,013 s on 16 vCPUs (AMD EPYC)."]}